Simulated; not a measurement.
{"formula": "AgCu2PS4", "space_group": "Pmn2_1", "property": "barrier to an ion's migration", "of": {"ion": "Ag", "charge": 1, "mechanism": "vacancy", "path": "the easiest"}, "method": {"name": "HSE06 in a supercell, on paths from nudged elastic bands in the learned potential PET-OMat", "program": "The DFT code, with UPET 0.3.1 and ASE 3.30 for the paths", "known_error": "In our tests on 21 barriers of charged defects in insulators, nearly all of them vacancies, HSE06 missed the measured one by 0.16 eV on average and was too low in 17, where r²SCAN missed by 0.13 eV."}, "notes": ["The barrier is the least energy, above the lowest form of one isolated vacancy, at which the hops that were found join into an endless path. The energy to make the vacancy, its binding to other defects, and zero-point motion are left out.", "The potential's own values and the size corrections come from structures that the learned potential PET-OMat relaxed and DFT didn't. The potential was trained on PBE, and has no notion of charge.", "Each energy has its own size correction, for the strain between the defect and its periodic copies, which the potential finds in a cell of 256 atoms.", "HSE06 samples the supercell's whole zone with one special k-point.", "Within one search, any second potential only recalculates the energies, with no atom moved, and its figures aren't given here.", "The search follows a limited number of forms and hops, and can miss a lower path.", "Fixed settings of the search for hops, unless a run says otherwise: BFGS relaxes the defect's forms to 0.015 eV/Å or for 150 steps, whichever comes first. A band starts with 5 to 9 images between its ends, and has springs of 1 eV/Å² and the improved tangent. FIRE moves it to 0.3 eV/Å or for 25 steps, and then, with its top image climbing and looser limits for the others, to 0.04 eV/Å or for 80 steps. A band that passes a resting place is split there. A top image that hasn't settled is then moved on its own, by BFGS. A hop is given up if its ends relax to other places, if over 0.12 eV/Å is left on its top image, or if an atom jumps over 2.2 Å between images. In a larger cell BFGS relaxes each form and saddle to 0.01 eV/Å or for 110 steps, with a saddle kept from moving along its band. Any band still running 120 minutes into the search is stopped, and so is any relaxation at 180 minutes.", "Fixed settings of DFT's correction of a hop: it takes up to 10 quasi-Newton steps, which start from the potential's force constants and move no atom over 0.2 Å. They end once the next is predicted to change the energy by under 0.02 eV, or 0.06 after the last that is allowed, and that change is added. A saddle whose first forces reach 0.15 eV/Å (rms) is also tested by a step off it, if any step is left. HSE06 takes its own such steps after the semilocal functional's, from that one's geometry and force constants wherever it has settled the cell.", "The remaining notes are on the crystal's structure and ground state.", "r²SCAN puts Cu's and Ag's filled d levels too high, so such a compound's gap is typically 0.6 to 1.1 eV too narrow, and can close."], "caution": "Some of these results are doubtful; see the notes after them.", "values": {"barrier_by_its_own_sites_alone_eV": 1.09, "path_crosses_the_crystal": "in the ac plane", "hops_calculated_in_DFT": [{"between": "two Ag sites", "length_Å": 5.25, "saddle_above_the_lowest_form_eV": 1.09}], "neighbours_of_the_moving_ion": {"at_the_limiting_saddle": "4 S at 2.47 to 2.75 Å and 2 Cu at 2.71 to 2.84 Å", "nearest_other_atom_there": "P at 2.76 Å", "nearest_S_there_had_they_not_moved": "2.18 to 2.81 Å", "nearest_S_when_it_is_on_its_lattice_site": "4 at 2.51 to 2.58 Å"}, "size_correction_in_the_barrier_eV": -0.05, "by_the_learned_potential_alone": {"barrier_by_its_own_sites_alone_eV": 0.99, "energies_along_the_limiting_hop_without_size_correction_eV": [0.0, 0.17, 0.49, 0.74, 0.93, 1.05, 0.99, 0.82, 0.56, 0.18, 0.0], "limiting_hop_bows_by_Å": 0.5}}, "structure": {"cell": {"a": 7.634, "b": 6.267, "c": 6.176}, "sites": [["Ag", "2a", 0, 0.1481, 0], ["Cu", "4b", 0.2486, 0.3189, 0.501], ["P", "2a", 0, 0.813, 0.5087], ["S", "2a", 0, 0.1344, 0.5936], ["S", "2a", 0, 0.7789, 0.1741], ["S", "4b", 0.2204, 0.6624, 0.6334]], "relaxed_in": "r²SCAN", "starting_structure": "a calculated one from the Materials Project"}, "ground_state": {"method": "r²SCAN", "program": "dft", "energy_above_hull_meV_per_atom": 0, "magnetic_order": "none"}, "notes_on_the_results": {"notes": ["Only hops between Ag's own sites were tried, and the limiting one is 5.25 Å long, while Cu has like sites 3.50 Å from them. A path by way of those is probably lower, so this needn't be Ag's real barrier. In three zinc-blende alloys, an ion's barrier by such long hops was 1.7 to 2.3 times that by short ones, at a composition where it had most of the sites.", "The supercell has 64 atoms and repeats every 11.6 Å, with the crystal's lattice held. The vacancy is made by removing Ag⁺, against a uniform background charge, so no polaron goes with it. The lattice is r²SCAN's, and HSE06's own could give another barrier. PET-MAD was tried first, but didn't reach the saddle of a hop that might decide the barrier. The potential has no notion of charge, so its own energies may be those of another charge.", "For comparison, r²SCAN by the DFT code puts the limiting saddle 1.04 eV above the same form of the vacancy, with the same correction for the cell's size, where HSE06 has 1.09. The semilocal functional's forces were already small for the vacancy, which it left as the potential had relaxed it.", "On the vacancy as the potential had relaxed it, HSE06 found forces of 0.30 eV/Å (rms), and took 1 step, which moved atoms by up to 0.05 Å. On the saddle as r²SCAN had relaxed it, HSE06 found forces of 0.31 eV/Å (rms), and took 1 step, which moved atoms by up to 0.06 Å.", "HSE06's barrier was sought only for the easiest path. In the semilocal functional, the easiest path takes 1.04 eV, and joining hops into one network in all three directions takes 1.45 eV, by a calculation that rests partly on structures which only the potential PET-MAD relaxed. The 1.45 eV is by Ag's own sites alone, and a path by way of Cu's is probably lower."]}, "run_times": {"this_property": ["HSE06 single point, 6 runs: from 23 s (16 atoms, 3×3×3 k-mesh) to 2.5 min (63 atoms, 1 k-point, charged cell) on 16 vCPUs, summing to 7.0 min.", "r²SCAN single point, 4 runs: from 6 s (16 atoms, 3×3×3 k-mesh) to 20 s (63 atoms, 1 k-point, charged cell) on 4 vCPUs (AMD EPYC), summing to 62 s.", "The learned potential PET-MAD, relaxations and nudged elastic bands for a vacancy's hops (63 atoms, at least 5 paths, minima and saddles relaxed again with 255 atoms): 14 min on 16 vCPUs (Intel Xeon).", "The learned potential PET-OMat, relaxations and nudged elastic bands for a vacancy's hops (63 atoms, at least 6 paths, minima and saddles relaxed again with 255 atoms): 12 min on 16 vCPUs (Intel Xeon).", "The learned potential PET-OMat, finite-difference Hessian to precondition DFT's steps, 2 runs (63 atoms): 34 s each on 4 vCPUs (AMD EPYC).", "Together these used 8.9 vCPU-hours."]}}